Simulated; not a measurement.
{"formula": "Cu2CdSnSe3S", "space_group": "Cm", "property": "effective masses", "method": {"name": "HSE06 with spin–orbit coupling and without phonons, as the bare bands' conductivity masses, averaged over each edge's carriers at 300 K", "program": "dft"}, "notes": ["The remaining notes are on the crystal's structure and ground state.", "r²SCAN puts Cu's and Ag's filled d levels too high, so such a compound's gap is typically 0.6 to 1.1 eV too narrow, and can close."], "caution": "Some of these results are doubtful; see the notes after them.", "structure": {"cell": {"a": 8.172, "b": 8.185, "c": 6.962, "beta": 125.59}, "sites": [["Cu", "4b", 0, 0.2357, 0], ["Cd", "2a", 0.4854, 0, 0.4789], ["Sn", "2a", 0.9977, 0, 0.4849], ["Se", "2a", 0.6104, 0, 0.2018], ["Se", "4b", 0.1355, 0.2452, 0.7686], ["S", "2a", 0.0995, 0, 0.2129]], "relaxed_in": "r²SCAN", "starting_structure": "a calculated one from the Open Quantum Materials Database"}, "values": {"electron_mass_mₑ": 0.11, "electron_mass_in_the_lightest_direction_mₑ": 0.1, "electron_mass_in_the_heaviest_direction_mₑ": 0.12, "electron_density_of_states_mass_mₑ": 0.1, "effective_density_of_conduction_states_at_300_K_per_cm3": 8.3e+17, "hole_mass_mₑ": 0.74, "hole_mass_in_the_lightest_direction_mₑ": 0.56, "hole_mass_in_the_heaviest_direction_mₑ": 1.1, "hole_density_of_states_mass_mₑ": 0.79, "effective_density_of_valence_states_at_300_K_per_cm3": 1.7e+19}, "ground_state": {"method": "r²SCAN", "program": "dft", "energy_above_hull_meV_per_atom": 13, "magnetic_order": "none"}, "notes_on_the_results": {"notes": ["Electrons at 300 K, from the DFT code's levels in HSE06, with spin–orbit coupling. The sums are on a k-mesh of 68,544 points, which is filled where there are carriers. HSE06's levels were found at 110 distinct points, and give a gap of 0.68 eV. The electrons lie in one valley at Γ.", "Over all their valleys, the conductivity mass is 0.10 mₑ at 4° from the normal to the ab plane, 0.12 along b and 0.12 at 4° from a, with a harmonic mean of 0.11. The density-of-states mass is 0.10 mₑ, and so the complexity factor is 0.9, which is that mass over the conductivity mass's harmonic mean in all three directions, both unrounded, to the power 3/2. Among the calculated states within 0.1 eV of the edge, the next band lies at least 2.01 eV higher at the same wavevector.", "By our limits, HSE06 was made self-consistent on a thinned k-mesh here. In our tests such a mesh left light masses up to 7% off where the direct gap was under 0.8 eV.", "Holes at 300 K, from the DFT code's levels in HSE06, with spin–orbit coupling. The sums are on a k-mesh of 19,200 points, which is filled where there are carriers. HSE06's levels were found at 666 distinct points, and give a gap of 0.68 eV. The holes lie in one valley at Γ.", "Over all their valleys, the conductivity mass is 0.56 mₑ at 6° from the normal to the bc plane, 0.76 at 6° from c and 1.06 along b, with a harmonic mean of 0.74. The density-of-states mass is 0.79 mₑ, and so the complexity factor is 1.1, which is that mass over the conductivity mass's harmonic mean in all three directions, both unrounded, to the power 3/2. Among the calculated states within 0.1 eV of the edge, the next band lies at least 0.02 eV lower at the same wavevector."], "on_the_method": {"known_error": "We have no test on so narrow a gap, and in our tests on 15 crystals without moments and with gaps over 1 eV, HSE06's electron masses were typically 10% from the measured ones, while holes' are less sure."}}, "run_times": {"this_property": ["HSE06 single point with band energies, 2 runs (8 atoms, 75 k-points): 29 s (bands at 2 k-points) and 50 s (bands at 5 k-points) on 16 vCPUs (AMD EPYC).", "HSE06 single point (8 atoms, 75 k-points): 72 s on 16 vCPUs (Intel Xeon).", "r²SCAN single point with band energies, 2 runs (8 atoms, 32 k-points, bands at 87 k-points): 23 s each on 4 vCPUs (AMD EPYC).", "r²SCAN+SOC single point with band energies, 4 runs (8 atoms, 32 k-points): from 39 s (bands at 43 k-points) to 46 s (bands at 44 k-points) on 16 vCPUs (AMD EPYC), summing to 2.9 min.", "r²SCAN+SOC single point with band energies, 3 runs (8 atoms, 32 k-points): from 38 s (bands at 1 k-point) to 74 s (bands at 9 k-points) on 4 vCPUs (AMD EPYC), summing to 2.9 min.", "HSE06+SOC single point with band energies, 83 runs (8 atoms, 45 k-points): from 3.5 min (bands at 10 k-points) to 8.7 min (bands at 11 k-points) on 16 vCPUs (AMD EPYC), summing to 7.0 h.", "Together these used 113 vCPU-hours."]}}